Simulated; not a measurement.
{"formula": "Sr3CuSb2O9", "space_group": "C2/m", "property": "band gap", "method": {"name": "HSE06, without phonons or spin–orbit coupling, but for the values that name the coupling", "program": "dft", "known_error": "In our tests on nine magnetic oxides of copper, HSE06's gap was always wider than the measured one, by 1.4 eV on average."}, "notes": ["Whether the gap is direct is judged in the zone of the magnetic cell, which is twice as large as the crystal's primitive cell and folds its bands.", "That is with the moments along c, and is only an estimate, since a magnet's band edges may be other states in the two methods.", "The remaining notes are on the crystal's structure and ground state.", "r²SCAN can choose the wrong magnetic order, or give one to a crystal that really has none."], "caution": "The crystal's structure or ground state is in some doubt; see the notes after the results.", "structure": {"cell": {"a": 9.704, "b": 5.685, "c": 6.963, "beta": 92.55}, "sites": [["Sr", "2a", 0, 0, 0], ["Sr", "4i", 0.3362, 0, 0.346], ["Cu", "2c", 0, 0, 0.5], ["Sb", "4i", 0.326, 0, 0.8265], ["O", "2b", 0, 0.5, 0], ["O", "4e", 0.25, 0.25, 0], ["O", "4i", 0.1457, 0, 0.694], ["O", "8j", 0.1026, 0.2562, 0.3337]], "relaxed_in": "r²SCAN", "starting_structure": "a calculated one from the Alexandria database"}, "values": {"band_gap_eV": 2.11, "gap_type": "indirect", "least_direct_gap_eV": 2.14, "band_gap_with_spin_orbit_eV": 2.11, "sizes_of_the_largest_moments_within_atomic_spheres_μB": {"Cu": 0.78}}, "ground_state": {"method": "r²SCAN", "program": "dft", "energy_above_hull_meV_per_atom": 53, "band_gap_eV": 0.53, "band_gap_with_spin_orbit_eV": 0.52, "magnetic_order": "antiferromagnetic"}, "notes_on_the_results": {"notes": ["Spin–orbit coupling doesn't change the gap in r²SCAN on this structure, and so is taken not to change HSE06's.", "The remaining notes are on the crystal's structure and ground state.", "The crystal's relaxation began in space group P-3m1 with 15 atoms in the primitive cell, and didn't keep that symmetry.", "Against the structure on which the magnetic orders were first compared, the lowest one's relaxation strains the crystal by up to 2.5% and shifts atoms by up to 0.26 Å."]}, "run_times": {"this_property": ["HSE06 single point with band energies (30 atoms, 18 k-points, bands at 7 k-points, spin-polarised): 64 s on 16 vCPUs (AMD EPYC)."]}}